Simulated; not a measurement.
{"formula": "Bi3ScO6", "space_group": "R-3", "property": "infrared spectrum", "method": {"name": "r²SCAN, from the harmonic vibrations at Γ and the Born charges", "program": "dft", "known_error": "In our tests of r²SCAN on 200 measured infrared and Raman lines of 41 crystals, half of the frequencies were within 1.6% and nine in ten within 7%, soft ones worst, but no intensity was compared with a measurement."}, "notes": ["By symmetry, the optical modes are 9Ag + 9Eg, seen in Raman spectra alone; and 10Au + 10Eu, seen in infrared spectra alone.", "Only a few kinds of bond are examined in naming a mode's motion, so it may also stretch others.", "The lines are at their harmonic, transverse frequencies. Stability away from Γ wasn't calculated. Intensities are areas, averaged over directions and for a mole of the formula as it's written. A relative one has the largest as 100, and is null where symmetry forbids the line. Brackets give the direction of the field that is absorbed. Only the main shares of the kinetic energy are given.", "The values leave out spin–orbit coupling.", "The remaining notes are on the crystal's structure and ground state.", "With spin–orbit coupling a gap in r²SCAN is usually too narrow, so it needn't be nearer the real one than the gap without."], "caution": "Some of these results are doubtful; see the notes after them.", "structure": {"cell": {"a": 10.219, "c": 10.647}, "sites": [["Bi", "18f", 0.0488, 0.2577, 0.2023], ["Sc", "3a", 0, 0, 0], ["Sc", "3b", 0, 0, 0.5], ["O", "18f", 0.0213, 0.1723, 0.8767], ["O", "18f", 0.0533, 0.1965, 0.3928]], "relaxed_in": "r²SCAN", "starting_structure": "a calculated one from the Alexandria database"}, "values": {"infrared_active_lines": 20, "strongest_line_cm-1": 304, "its_intensity_km_per_mol": 1996, "total_intensity_km_per_mol": 11044, "highest_polar_longitudinal_frequency_cm-1": 631, "lines": [{"frequency_cm-1": 51, "symmetry": "Eu (⊥ c)", "relative_intensity": 2, "raman_active": false, "kinetic_energy": "Bi 86%"}, {"frequency_cm-1": 52, "symmetry": "Au (∥ c)", "relative_intensity": 1, "raman_active": false, "kinetic_energy": "Bi 96%"}, {"frequency_cm-1": 67, "symmetry": "Eg", "relative_intensity": null, "raman_active": true, "kinetic_energy": "Bi 96%"}, {"frequency_cm-1": 76, "symmetry": "Ag", "relative_intensity": null, "raman_active": true, "kinetic_energy": "Bi 98%"}, {"frequency_cm-1": 89, "symmetry": "Eu (⊥ c)", "relative_intensity": 4, "raman_active": false, "kinetic_energy": "Bi 87%"}, {"frequency_cm-1": 93, "symmetry": "Au (∥ c)", "relative_intensity": 0, "raman_active": false, "kinetic_energy": "Bi 81%"}, {"frequency_cm-1": 99, "symmetry": "Ag", "relative_intensity": null, "raman_active": true, "kinetic_energy": "Bi 97%"}, {"frequency_cm-1": 110, "symmetry": "Eg", "relative_intensity": null, "raman_active": true, "kinetic_energy": "Bi 93%"}, {"frequency_cm-1": 136, "symmetry": "Ag", "relative_intensity": null, "raman_active": true, "kinetic_energy": "Bi 92%"}, {"frequency_cm-1": 140, "symmetry": "Eg", "relative_intensity": null, "raman_active": true, "kinetic_energy": "Bi 89%"}, {"frequency_cm-1": 141, "symmetry": "Eu (⊥ c)", "relative_intensity": 99, "raman_active": false, "kinetic_energy": "O 72%, Sc 16%"}, {"frequency_cm-1": 159, "symmetry": "Au (∥ c)", "relative_intensity": 10, "raman_active": false, "kinetic_energy": "O 87%"}, {"frequency_cm-1": 185, "symmetry": "Eu (⊥ c)", "relative_intensity": 30, "raman_active": false, "kinetic_energy": "O 74%"}, {"frequency_cm-1": 187, "symmetry": "Ag", "relative_intensity": null, "raman_active": true, "kinetic_energy": "O 98%"}, {"frequency_cm-1": 194, "symmetry": "Eg", "relative_intensity": null, "raman_active": true, "kinetic_energy": "O 88%"}, {"frequency_cm-1": 223, "symmetry": "Au (∥ c)", "relative_intensity": 18, "raman_active": false, "kinetic_energy": "O 73%, Sc 16%"}, {"frequency_cm-1": 233, "symmetry": "Eu (⊥ c)", "relative_intensity": 44, "raman_active": false, "kinetic_energy": "O 79%"}, {"frequency_cm-1": 239, "symmetry": "Eg", "relative_intensity": null, "raman_active": true, "kinetic_energy": "O 99%"}, {"frequency_cm-1": 245, "symmetry": "Au (∥ c)", "relative_intensity": 9, "raman_active": false, "kinetic_energy": "Sc 63%, O 28%"}, {"frequency_cm-1": 274, "symmetry": "Ag", "relative_intensity": null, "raman_active": true, "kinetic_energy": "O 95%", "motion": "stretches Bi–O"}, {"frequency_cm-1": 275, "symmetry": "Eu (⊥ c)", "relative_intensity": 11, "raman_active": false, "kinetic_energy": "O 51%, Sc 47%"}, {"frequency_cm-1": 294, "symmetry": "Eg", "relative_intensity": null, "raman_active": true, "kinetic_energy": "O 96%", "motion": "stretches Bi–O"}, {"frequency_cm-1": 300, "symmetry": "Au (∥ c)", "relative_intensity": 25, "raman_active": false, "kinetic_energy": "Sc 62%, O 34%"}, {"frequency_cm-1": 304, "symmetry": "Eu (⊥ c)", "relative_intensity": 100, "raman_active": false, "kinetic_energy": "Sc 54%, O 42%"}, {"frequency_cm-1": 315, "symmetry": "Ag", "relative_intensity": null, "raman_active": true, "kinetic_energy": "O 97%"}, {"frequency_cm-1": 344, "symmetry": "Au (∥ c)", "relative_intensity": 25, "raman_active": false, "kinetic_energy": "O 84%", "motion": "stretches Bi–O and Sc–O"}, {"frequency_cm-1": 355, "symmetry": "Eg", "relative_intensity": null, "raman_active": true, "kinetic_energy": "O 99%", "motion": "stretches Sc–O"}, {"frequency_cm-1": 361, "symmetry": "Eu (⊥ c)", "relative_intensity": 63, "raman_active": false, "kinetic_energy": "O 64%, Sc 33%", "motion": "stretches Sc–O and Bi–O"}, {"frequency_cm-1": 378, "symmetry": "Ag", "relative_intensity": null, "raman_active": true, "kinetic_energy": "O 100%", "motion": "stretches Bi–O"}, {"frequency_cm-1": 380, "symmetry": "Au (∥ c)", "relative_intensity": 6, "raman_active": false, "kinetic_energy": "O 85%", "motion": "stretches Bi–O"}, {"frequency_cm-1": 416, "symmetry": "Au (∥ c)", "relative_intensity": 5, "raman_active": false, "kinetic_energy": "O 92%", "motion": "stretches Bi–O and Sc–O"}, {"frequency_cm-1": 426, "symmetry": "Eu (⊥ c)", "relative_intensity": 0, "raman_active": false, "kinetic_energy": "O 94%", "motion": "stretches Bi–O and Sc–O"}, {"frequency_cm-1": 452, "symmetry": "Eg", "relative_intensity": null, "raman_active": true, "kinetic_energy": "O 97%", "motion": "stretches Bi–O"}, {"frequency_cm-1": 488, "symmetry": "Au (∥ c)", "relative_intensity": 78, "raman_active": false, "kinetic_energy": "O 93%", "motion": "stretches Bi–O and Sc–O"}, {"frequency_cm-1": 532, "symmetry": "Ag", "relative_intensity": null, "raman_active": true, "kinetic_energy": "O 99%", "motion": "stretches Sc–O"}, {"frequency_cm-1": 547, "symmetry": "Eg", "relative_intensity": null, "raman_active": true, "kinetic_energy": "O 98%", "motion": "stretches Bi–O"}, {"frequency_cm-1": 551, "symmetry": "Eu (⊥ c)", "relative_intensity": 24, "raman_active": false, "kinetic_energy": "O 96%", "motion": "stretches Bi–O"}, {"frequency_cm-1": 633, "symmetry": "Ag", "relative_intensity": null, "raman_active": true, "kinetic_energy": "O 99%", "motion": "stretches Bi–O and Sc–O"}]}, "ground_state": {"method": "r²SCAN", "program": "dft", "energy_above_hull_meV_per_atom": 59, "magnetic_order": "none"}, "notes_on_the_results": {"notes": ["The second strongest line, at 141 cm⁻¹, is 99% as strong as the strongest, so a small error could make them change places.", "The Born charges, as means over directions and each element's atoms, are 4.13 for Bi, 4.19 for Sc and −2.76 for O. A line's dipole needn't follow from the mean Born charges, since their principal values run from 3.34 to 4.78 for Bi, from 3.20 to 5.23 for Sc and from −3.76 to −1.64 for O.", "The remaining notes are on the crystal's structure and ground state.", "Without spin–orbit coupling, a wide gap in r²SCAN of an oxide of Bi is typically within about 10% of the measured edge of absorption."]}, "run_times": {"this_property": ["r²SCAN DFPT Γ-point phonons, permittivity and Born charges with their ground state (20 atoms, 54 k-points, further k-points of its own for the field's response): 67 s on 16 vCPUs (AMD EPYC)."]}}